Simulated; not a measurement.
{"material": "WC on ZnO(000-1)", "family": "contacts to zinc oxide and gallium oxide", "design": {"semiconductor": "ZnO", "face": "(000-1)", "contact": "WC"}, "name": "WC on ZnO(000-1)", "semiconductor": "ZnO", "semiconductor_face": "(000-1)", "contact": "WC", "contact_structure": "WC type", "contact_space_group": "P-6m2", "spin": "none, so any magnetic order is left out", "terminating_element": null, "segregated_element": null, "method": "Periodic cells of alternating semiconductor and contact, each with two interfaces and its own orientation of the contact, which takes the strain. The learned potential PET-MAD chose each cell's endings and arrangement. Our DFT code then relaxed all but the semiconductor's middle in r²SCAN (PAW, 480 eV). A barrier joins r²SCAN's Fermi level to the bulk's HSE06 band edges through the electrostatic potential in that middle, with spin–orbit coupling in the valence edge. It is the named face's, and the interface energy is the mean of that face's and the opposite one's. The interface energy is against the bulk semiconductor and the strained contact, whose strain energy is the learned potential's, at the chemical potentials given, which are in the middle of any range that is left free, and against the pure element for any added atoms. That with no reservoir has each cell at the potentials that favour it least, of those that the two crystals allow. A relaxation has settled once its forces are under 0.12 eV/Å and the next step promises under 0.03 eV, or once they are under 0.35 eV/Å and two steps have gained under 0.03 eV.", "check_against_measurements": {"summary": "This method failed its comparison with measurements on such contacts. Against published electron barriers of 28 contacts on ZnO and β-Ga₂O₃, it was 0.57 eV off (root mean square), and 0.28 eV too low on average. The difference between two contacts was 0.75 eV off, which is worse than the 0.25 eV of predicting none, as it makes barriers vary with the metal far more than measured ones do. Compounds and interface energies are unchecked. That comparison came before the search was made to favour stoichiometric faces, and a rerun of most of its cases was still worse than predicting none. The calculated gaps of ZnO and β-Ga₂O₃ are only 2.50 and 4.19 eV, against a measured 3.35 (as quoted in Allen's thesis, University of Canterbury, 2008) and 4.88 (as quoted by Mock et al., Physical Review B 96, 245205, 2017), so hole barriers are probably too low. So these values are this method's, and aren't known to be a real contact's.", "properties": {}}, "notes": ["on this polar face the barrier is rough, as the potential's slope in the semiconductor's middle is followed in a straight line to the face", "every interface is clean and at 0 K; the search lets the outer 3 to 4 Å of each crystal mix, which for a reactive metal can take up most or all of the contact, as that may be only 11 Å thick", "the search is short and can miss the lowest arrangement, and the barriers have no image lowering or band bending", "the k-mesh is shifted to leave out the zone's centre, so states at a band's very edge aren't sampled; a negative barrier means that the Fermi level lies in the band, and its size is rough", "VASP supplied the band edges' small steps from the k-mesh to the true extrema, and the spin–orbit shift", "in choosing the cells, any more or less O than a stoichiometric face has was priced at whichever end of the semiconductor's range of chemical potentials favours it least", "the search could add or remove outer atoms, so the element that meets the contact needn't be the one that usually ends this face"], "caution": "Some of these results are doubtful; see the notes after them.", "electron_barrier_eV": 0.15, "hole_barrier_eV": 2.35, "hse06_band_gap_eV": 2.5, "interface_energy_J_per_m2": -0.13, "interface_energy_with_no_reservoir_J_per_m2": 1.95, "values_are": "means over the cells", "cells_without_a_result": 0, "barrier_standard_error_eV": 0.35, "barrier_standard_error_is": "from these cells' scatter", "chemical_potentials_against_the_elements_eV": {"Zn": -1.64, "O": -1.64, "W": -0.23, "C": -0.23}, "cells": [{"contact_face": "(0001)", "contact_strains_percent": [-1.9, -1.9], "area_angstrom2": 63.6, "formula": "C37O62W45Zn56", "electron_barrier_eV": -0.2, "hole_barrier_eV": 2.69, "interface_energy_J_per_m2": 0.63, "rough_electron_barrier_at_the_opposite_face_eV": -0.65, "k_mesh": [4, 4, 1], "largest_force_eV_per_angstrom": 0.093, "relaxation_settled": true, "thickest_mixed_layer_angstrom": 0.2, "contact_atoms": 82, "contact_atoms_over_3.6_angstrom_from_the_semiconductors": 49, "structure_from_the_learned_potential": {"lattice_angstrom": [[6.478, 5.61, 0.0], [-8.097, 2.805, 0.0], [-2.61, 1.919, 35.551]], "species": ["W", "W", "W", "W", "W", "W", "W", "W", "W", "C", "C", "C", "C", "C", "C", "C", "C", "C", "W", "W", "W", "W", "W", "W", "W", "W", "W", "O", "O", "O", "O", "O", "O", "O", "Zn", "Zn", "Zn", "Zn", "O", "O", "O", "O", "O", "Zn", "O", "O", "Zn", "Zn", "Zn", "Zn", "Zn", "Zn", "Zn", "Zn", "Zn", "Zn", "O", "O", "O", "O", "O", "O", "O", "Zn", "Zn", "Zn", "Zn", "Zn", "Zn", "Zn", "O", "O", "O", "O", "O", "O", "O", "Zn", "Zn", "Zn", "Zn", "Zn", "Zn", "Zn", "O", "O", "O", "O", "O", "O", "O", "Zn", "Zn", "Zn", "Zn", "Zn", "Zn", "Zn", "O", "O", "O", "O", "O", "O", "O", "Zn", "Zn", "Zn", "Zn", "Zn", "Zn", "Zn", "O", "O", "O", "O", "O", "O", "O", "Zn", "Zn", "Zn", "Zn", "Zn", "Zn", "Zn", "O", "O", "O", "O", "O", "O", "O", "Zn", "Zn", "Zn", "Zn", "Zn", "Zn", "C", "O", "O", "O", "O", "O", "O", "W", "W", "W", "W", "W", "W", "W", "W", "W", "C", "C", "C", "C", "C", "C", "C", "C", "C", "W", "W", "W", "W", "W", "W", "W", "W", "W", "C", "C", "C", "C", "C", "C", "C", "C", "C", "W", "W", "W", "W", "W", "W", "W", "W", "W", "C", "C", "C", "C", "C", "C", "C", "C", "C"], "cartesian_positions_angstrom": [[-1.036, 6.967, -14.26], [0.044, 1.354, -14.256], [2.201, 3.222, -14.249], [-5.352, 3.225, -14.253], [4.358, 5.096, -14.245], [-3.199, 5.094, -14.252], [1.666, 6.031, -14.242], [-2.658, 2.287, -14.244], [-0.498, 4.162, -14.251], [3.813, 3.527, -12.807], [-5.894, 1.675, -12.81], [1.667, 1.66, -12.794], [-0.487, -0.204, -12.812], [-3.734, 3.536, -12.788], [1.124, 4.464, -12.798], [-1.583, 5.411, -12.806], [-1.034, 2.605, -12.808], [-3.198, 0.732, -12.761], [4.402, 5.076, -11.418], [-1.047, 6.982, -11.421], [0.034, 1.332, -11.42], [1.633, 6.024, -11.39], [2.198, 3.225, -11.382], [-5.359, 3.197, -11.376], [-3.199, 5.115, -11.383], [-0.493, 4.174, -11.411], [-2.637, 2.293, -11.39], [-5.942, 1.661, -10.092], [1.64, 1.621, -10.101], [1.09, 4.446, -10.092], [-3.696, 3.55, -10.096], [3.798, 3.546, -10.094], [-0.974, 2.636, -10.142], [-1.588, 5.452, -10.101], [-3.2, 0.549, -9.385], [0.065, 3.804, -8.151], [-1.69, 6.524, -8.225], [3.27, 3.675, -8.046], [3.021, 5.579, -7.568], [-1.528, 2.782, -7.536], [-7.965, 2.766, -7.566], [1.62, 2.837, -7.495], [-3.221, 5.564, -7.508], [-6.382, 3.81, -8.115], [-0.135, 5.6, -7.479], [-4.834, 2.867, -7.46], [-3.166, 3.684, -8.09], [1.341, 6.664, -7.937], [-1.141, 1.092, -8.46], [-4.852, 2.829, -5.446], [-3.226, 5.604, -5.501], [-1.601, 2.778, -5.536], [-0.035, 5.6, -5.47], [0.004, 0.001, -5.544], [1.62, 2.82, -5.488], [3.234, 5.624, -5.541], [-6.49, 3.75, -4.926], [3.25, 3.757, -4.942], [-3.207, 3.734, -4.925], [-1.631, 6.568, -4.919], [-1.621, 0.914, -4.947], [-0.006, 3.735, -4.918], [1.608, 6.545, -4.943], [-6.478, 3.74, -2.929], [3.239, 3.74, -2.929], [-3.239, 3.74, -2.929], [-1.619, 6.545, -2.929], [-1.619, 0.935, -2.929], [0.0, 3.74, -2.929], [1.619, 6.545, -2.929], [-4.858, 2.805, -2.296], [-3.239, 5.61, -2.296], [-1.619, 2.805, -2.296], [0.0, 5.61, -2.296], [0.0, 0.0, -2.296], [1.619, 2.805, -2.296], [3.239, 5.61, -2.296], [-4.858, 2.805, -0.316], [-3.239, 5.61, -0.316], [-1.619, 2.805, -0.316], [0.0, 5.61, -0.316], [0.0, 0.0, -0.316], [1.619, 2.805, -0.316], [3.239, 5.61, -0.316], [-6.478, 3.74, 0.316], [3.239, 3.74, 0.316], [-3.239, 3.74, 0.316], [-1.619, 6.545, 0.316], [-1.619, 0.935, 0.316], [0.0, 3.74, 0.316], [1.619, 6.545, 0.316], [-6.478, 3.74, 2.296], [3.239, 3.74, 2.296], [-3.239, 3.74, 2.296], [-1.619, 6.545, 2.296], [-1.619, 0.935, 2.296], [0.0, 3.74, 2.296], [1.619, 6.545, 2.296], [-4.858, 2.805, 2.929], [-3.239, 5.61, 2.929], [-1.619, 2.805, 2.929], [0.0, 5.61, 2.929], [0.0, 0.0, 2.929], [1.619, 2.805, 2.929], [3.239, 5.61, 2.929], [-4.839, 2.794, 4.877], [-3.248, 5.623, 4.884], [-1.592, 2.826, 4.891], [-0.029, 5.598, 4.903], [0.002, -0.024, 4.897], [1.611, 2.816, 4.903], [3.233, 5.584, 4.888], [-6.465, 3.723, 5.49], [3.246, 3.732, 5.579], [-3.229, 3.752, 5.538], [-1.641, 6.532, 5.607], [-1.628, 0.942, 5.502], [0.003, 3.75, 5.598], [1.612, 6.533, 5.523], [-1.621, 0.965, 7.428], [1.602, 6.551, 7.453], [-3.249, 3.792, 7.467], [-6.382, 3.769, 7.427], [-1.708, 6.514, 7.572], [3.19, 3.663, 7.55], [0.097, 3.728, 7.596], [-0.026, 0.04, 8.06], [1.629, 2.732, 8.156], [-4.78, 2.778, 8.177], [-0.021, 5.63, 8.206], [3.24, 5.577, 8.111], [-1.613, 2.838, 8.145], [-3.287, 5.583, 8.387], [-7.408, 3.057, 9.806], [0.11, 6.413, 9.948], [-2.062, 2.763, 9.938], [3.272, 5.866, 9.941], [-3.84, 5.108, 10.214], [-4.935, 2.878, 10.262], [-3.144, 1.721, 11.256], [3.892, 4.461, 11.36], [-0.372, 0.788, 11.385], [1.194, 5.42, 11.395], [-0.907, 3.587, 11.413], [-1.498, 6.362, 11.413], [1.734, 2.661, 11.446], [4.45, 6.079, 12.664], [-2.588, 3.281, 12.669], [1.755, 7.032, 12.673], [-5.258, 4.226, 12.675], [0.154, 2.33, 12.7], [2.286, 4.181, 12.694], [-3.1, 6.071, 12.707], [-0.422, 5.141, 12.713], [-0.928, 7.94, 12.706], [-3.103, 1.712, 14.068], [3.897, 4.52, 14.091], [-0.403, 0.779, 14.093], [-3.653, 4.527, 14.09], [-5.802, 2.664, 14.09], [-0.958, 3.576, 14.11], [-1.482, 6.389, 14.108], [1.212, 5.448, 14.11], [1.75, 2.655, 14.118], [4.448, 6.08, 15.534], [1.752, 7.017, 15.54], [-2.573, 3.272, 15.542], [-0.944, 7.95, 15.544], [-3.11, 6.078, 15.543], [-5.266, 4.209, 15.545], [0.129, 2.337, 15.553], [2.289, 4.21, 15.553], [-0.408, 5.141, 15.555], [-0.951, 3.584, 16.981], [-3.648, 4.52, 16.974], [-3.108, 1.715, 16.974], [1.751, 2.649, 16.984], [-5.806, 2.651, 16.976], [1.21, 5.458, 16.982], [-0.409, 0.778, 16.975], [-1.488, 6.391, 16.978], [3.911, 4.521, 16.974], [-2.569, 3.273, 18.423], [-5.266, 4.208, 18.426], [1.75, 7.014, 18.426], [0.132, 2.337, 18.426], [-0.947, 7.948, 18.427], [-0.409, 5.144, 18.427], [4.45, 6.078, 18.422], [-3.107, 6.079, 18.424], [2.291, 4.209, 18.426], [-0.949, 3.584, 19.871], [-3.649, 4.519, 19.872], [-3.11, 1.716, 19.871], [1.752, 2.648, 19.874], [-5.806, 2.65, 19.88], [1.21, 5.457, 19.873], [-0.407, 0.779, 19.87], [-1.487, 6.392, 19.875], [3.909, 4.521, 19.869]]}, "structure_relaxed_in_r2scan": {"lattice_angstrom": [[6.478, 5.61, 0.0], [-8.097, 2.805, 0.0], [-2.59, 1.904, 35.476]], "species": ["W", "W", "W", "W", "W", "W", "W", "W", "W", "C", "C", "C", "C", "C", "C", "C", "C", "C", "W", "W", "W", "W", "W", "W", "W", "W", "W", "O", "O", "O", "O", "O", "O", "O", "Zn", "Zn", "Zn", "Zn", "O", "O", "O", "O", "O", "Zn", "O", "O", "Zn", "Zn", "Zn", "Zn", "Zn", "Zn", "Zn", "Zn", "Zn", "Zn", "O", "O", "O", "O", "O", "O", "O", "Zn", "Zn", "Zn", "Zn", "Zn", "Zn", "Zn", "O", "O", "O", "O", "O", "O", "O", "Zn", "Zn", "Zn", "Zn", "Zn", "Zn", "Zn", "O", "O", "O", "O", "O", "O", "O", "Zn", "Zn", "Zn", "Zn", "Zn", "Zn", "Zn", "O", "O", "O", "O", "O", "O", "O", "Zn", "Zn", "Zn", "Zn", "Zn", "Zn", "Zn", "O", "O", "O", "O", "O", "O", "O", "Zn", "Zn", "Zn", "Zn", "Zn", "Zn", "Zn", "O", "O", "O", "O", "O", "O", "O", "Zn", "Zn", "Zn", "Zn", "Zn", "Zn", "C", "O", "O", "O", "O", "O", "O", "W", "W", "W", "W", "W", "W", "W", "W", "W", "C", "C", "C", "C", "C", "C", "C", "C", "C", "W", "W", "W", "W", "W", "W", "W", "W", "W", "C", "C", "C", "C", "C", "C", "C", "C", "C", "W", "W", "W", "W", "W", "W", "W", "W", "W", "C", "C", "C", "C", "C", "C", "C", "C", "C"], "cartesian_positions_angstrom": [[-1.022, 7.007, -14.232], [0.06, 1.391, -14.232], [2.22, 3.26, -14.218], [-5.336, 3.264, -14.225], [4.379, 5.135, -14.218], [-3.183, 5.135, -14.222], [1.686, 6.07, -14.215], [-2.641, 2.321, -14.219], [-0.481, 4.203, -14.224], [3.834, 3.584, -12.772], [-5.876, 1.717, -12.785], [1.683, 1.703, -12.767], [-0.473, -0.159, -12.794], [-3.713, 3.575, -12.761], [1.147, 4.504, -12.779], [-1.566, 5.455, -12.785], [-1.01, 2.644, -12.784], [-3.174, 0.763, -12.724], [4.45, 5.138, -11.361], [-1.036, 7.022, -11.423], [0.044, 1.377, -11.418], [1.645, 6.074, -11.38], [2.207, 3.276, -11.391], [-5.338, 3.244, -11.385], [-3.186, 5.15, -11.387], [-0.478, 4.219, -11.416], [-2.626, 2.336, -11.385], [-5.962, 1.733, -10.093], [1.66, 1.652, -10.111], [1.093, 4.479, -10.1], [-3.692, 3.594, -10.093], [3.817, 3.565, -10.093], [-0.97, 2.692, -10.149], [-1.591, 5.497, -10.104], [-3.172, 0.595, -9.348], [0.047, 3.743, -8.157], [-1.724, 6.477, -8.215], [3.249, 3.659, -8.056], [2.882, 5.524, -7.573], [-1.529, 2.717, -7.534], [-7.889, 2.701, -7.569], [1.605, 2.793, -7.5], [-3.257, 5.523, -7.504], [-6.355, 3.783, -8.151], [-0.173, 5.537, -7.488], [-4.821, 2.823, -7.477], [-3.152, 3.641, -8.085], [1.26, 6.642, -8.008], [-1.094, 0.981, -8.479], [-4.858, 2.806, -5.468], [-3.237, 5.587, -5.498], [-1.605, 2.751, -5.545], [-0.038, 5.578, -5.485], [0.008, -0.018, -5.557], [1.616, 2.804, -5.499], [3.219, 5.617, -5.58], [-6.488, 3.736, -4.915], [3.242, 3.746, -4.935], [-3.213, 3.711, -4.918], [-1.636, 6.545, -4.91], [-1.627, 0.885, -4.943], [-0.012, 3.713, -4.907], [1.595, 6.529, -4.928], [-6.478, 3.74, -2.929], [3.239, 3.74, -2.929], [-3.239, 3.74, -2.929], [-1.619, 6.545, -2.929], [-1.619, 0.935, -2.929], [0.0, 3.74, -2.929], [1.619, 6.545, -2.929], [-4.858, 2.805, -2.296], [-3.239, 5.61, -2.296], [-1.619, 2.805, -2.296], [0.0, 5.61, -2.296], [0.0, 0.0, -2.296], [1.619, 2.805, -2.296], [3.239, 5.61, -2.296], [-4.858, 2.805, -0.316], [-3.239, 5.61, -0.316], [-1.619, 2.805, -0.316], [0.0, 5.61, -0.316], [0.0, 0.0, -0.316], [1.619, 2.805, -0.316], [3.239, 5.61, -0.316], [-6.478, 3.74, 0.316], [3.239, 3.74, 0.316], [-3.239, 3.74, 0.316], [-1.619, 6.545, 0.316], [-1.619, 0.935, 0.316], [0.0, 3.74, 0.316], [1.619, 6.545, 0.316], [-6.478, 3.74, 2.296], [3.239, 3.74, 2.296], [-3.239, 3.74, 2.296], [-1.619, 6.545, 2.296], [-1.619, 0.935, 2.296], [0.0, 3.74, 2.296], [1.619, 6.545, 2.296], [-4.858, 2.805, 2.929], [-3.239, 5.61, 2.929], [-1.619, 2.805, 2.929], [0.0, 5.61, 2.929], [0.0, 0.0, 2.929], [1.619, 2.805, 2.929], [3.239, 5.61, 2.929], [-4.856, 2.781, 4.892], [-3.266, 5.614, 4.89], [-1.621, 2.815, 4.895], [-0.054, 5.585, 4.908], [-0.024, -0.024, 4.909], [1.599, 2.804, 4.914], [3.213, 5.574, 4.889], [-6.486, 3.714, 5.481], [3.231, 3.728, 5.584], [-3.247, 3.748, 5.534], [-1.662, 6.527, 5.598], [-1.66, 0.936, 5.51], [-0.02, 3.73, 5.574], [1.591, 6.508, 5.505], [-1.703, 0.957, 7.447], [1.545, 6.512, 7.45], [-3.299, 3.774, 7.482], [-6.415, 3.726, 7.438], [-1.744, 6.506, 7.573], [3.159, 3.661, 7.568], [0.053, 3.68, 7.582], [-0.098, 0.032, 8.035], [1.596, 2.711, 8.125], [-4.824, 2.731, 8.085], [-0.072, 5.565, 8.167], [3.184, 5.566, 8.179], [-1.659, 2.822, 8.171], [-3.325, 5.574, 8.387], [-7.448, 2.999, 9.782], [0.021, 6.349, 9.923], [-2.07, 2.821, 9.985], [3.226, 5.89, 10.013], [-4.071, 5.021, 10.142], [-5.075, 2.827, 10.325], [-3.142, 1.783, 11.297], [3.924, 4.485, 11.387], [-0.329, 0.804, 11.404], [1.209, 5.458, 11.425], [-0.884, 3.631, 11.446], [-1.467, 6.352, 11.455], [1.761, 2.728, 11.497], [4.492, 6.098, 12.691], [-2.539, 3.301, 12.742], [1.79, 7.062, 12.732], [-5.193, 4.265, 12.688], [0.186, 2.355, 12.722], [2.326, 4.221, 12.733], [-3.07, 6.089, 12.738], [-0.383, 5.16, 12.749], [-0.876, 7.962, 12.721], [-3.059, 1.736, 14.09], [3.946, 4.545, 14.101], [-0.354, 0.801, 14.091], [-3.608, 4.547, 14.109], [-5.748, 2.698, 14.086], [-0.902, 3.597, 14.121], [-1.439, 6.419, 14.115], [1.254, 5.475, 14.12], [1.796, 2.67, 14.121], [4.492, 6.101, 15.54], [1.788, 7.042, 15.557], [-2.529, 3.3, 15.56], [-0.899, 7.976, 15.55], [-3.07, 6.104, 15.554], [-5.223, 4.236, 15.558], [0.172, 2.359, 15.554], [2.329, 4.233, 15.558], [-0.366, 5.166, 15.567], [-0.909, 3.608, 16.976], [-3.607, 4.549, 16.978], [-3.065, 1.738, 16.969], [1.792, 2.673, 16.973], [-5.768, 2.675, 16.973], [1.252, 5.483, 16.978], [-0.369, 0.802, 16.97], [-1.448, 6.418, 16.97], [3.952, 4.547, 16.969], [-2.53, 3.297, 18.403], [-5.228, 4.232, 18.408], [1.789, 7.039, 18.404], [0.17, 2.361, 18.403], [-0.91, 7.972, 18.404], [-0.37, 5.169, 18.408], [4.489, 6.102, 18.398], [-3.069, 6.106, 18.404], [2.329, 4.233, 18.404], [-0.909, 3.61, 19.836], [-3.61, 4.546, 19.838], [-3.071, 1.736, 19.829], [1.792, 2.672, 19.837], [-5.767, 2.674, 19.839], [1.25, 5.482, 19.84], [-0.368, 0.802, 19.838], [-1.448, 6.416, 19.837], [3.946, 4.546, 19.832]]}}, {"contact_face": "(0001)", "contact_strains_percent": [-3.7, -3.7], "area_angstrom2": 27.3, "formula": "C16O28W20Zn23", "electron_barrier_eV": 0.5, "hole_barrier_eV": 2.0, "interface_energy_J_per_m2": -0.88, "rough_electron_barrier_at_the_opposite_face_eV": -0.87, "k_mesh": [6, 6, 1], "largest_force_eV_per_angstrom": 0.084, "relaxation_settled": true, "thickest_mixed_layer_angstrom": 0.0, "contact_atoms": 36, "contact_atoms_over_3.6_angstrom_from_the_semiconductors": 21, "structure_from_the_learned_potential": {"lattice_angstrom": [[4.858, 2.805, 0.0], [-4.858, 2.805, 0.0], [-1.356, 0.562, 35.518]], "species": ["W", "W", "W", "W", "C", "C", "C", "C", "W", "W", "W", "W", "O", "O", "O", "O", "Zn", "Zn", "Zn", "O", "O", "O", "Zn", "Zn", "Zn", "O", "O", "O", "Zn", "Zn", "Zn", "O", "O", "O", "Zn", "Zn", "Zn", "O", "O", "O", "Zn", "Zn", "Zn", "O", "O", "O", "Zn", "Zn", "Zn", "O", "O", "O", "Zn", "Zn", "Zn", "O", "O", "O", "Zn", "Zn", "O", "O", "O", "W", "W", "W", "W", "C", "C", "C", "C", "W", "W", "W", "W", "C", "C", "C", "C", "W", "W", "W", "W", "C", "C", "C", "C"], "cartesian_positions_angstrom": [[-2.45, 3.268, -14.309], [-0.022, 1.866, -14.309], [-0.022, 4.672, -14.31], [2.406, 3.268, -14.309], [1.596, 1.86, -12.826], [1.597, 4.671, -12.828], [-0.827, 3.271, -12.826], [4.021, 3.272, -12.826], [-2.442, 3.257, -11.406], [2.393, 3.262, -11.406], [-0.022, 1.863, -11.403], [-0.021, 4.682, -11.406], [1.593, 1.821, -10.106], [-0.792, 3.286, -10.108], [1.596, 4.67, -10.11], [3.988, 3.293, -10.106], [-1.606, 0.932, -8.096], [1.616, 0.958, -8.093], [-0.018, 3.735, -8.096], [-1.645, 2.797, -7.52], [0.02, -0.008, -7.519], [1.618, 2.836, -7.518], [-1.627, 2.803, -5.509], [0.004, -0.001, -5.51], [1.618, 2.814, -5.509], [1.618, 0.943, -4.927], [-1.617, 0.935, -4.926], [-0.006, 3.74, -4.927], [1.619, 0.935, -2.929], [-1.619, 0.935, -2.929], [0.0, 3.74, -2.929], [-1.619, 2.805, -2.296], [0.0, 0.0, -2.296], [1.619, 2.805, -2.296], [-1.619, 2.805, -0.316], [0.0, 0.0, -0.316], [1.619, 2.805, -0.316], [1.619, 0.935, 0.316], [-1.619, 0.935, 0.316], [0.0, 3.74, 0.316], [1.619, 0.935, 2.296], [-1.619, 0.935, 2.296], [0.0, 3.74, 2.296], [-1.619, 2.805, 2.929], [0.0, 0.0, 2.929], [1.619, 2.805, 2.929], [-1.608, 2.799, 4.895], [-0.01, -0.012, 4.907], [1.618, 2.812, 4.902], [1.628, 0.934, 5.509], [-1.626, 0.941, 5.549], [-0.001, 3.727, 5.562], [-3.304, 3.684, 7.451], [-1.56, 0.916, 7.518], [-0.005, 3.795, 7.538], [0.002, 5.611, 8.118], [1.62, 2.795, 8.13], [-1.628, 2.798, 8.205], [1.846, 2.422, 9.929], [-1.835, 3.108, 10.029], [2.658, 3.889, 11.186], [0.19, 2.467, 11.194], [0.232, 5.238, 11.243], [1.078, 1.024, 12.479], [3.466, 2.402, 12.481], [1.032, 3.858, 12.525], [-1.383, 2.43, 12.566], [-2.187, 3.827, 13.915], [0.247, 2.419, 13.932], [2.672, 3.818, 13.932], [0.234, 5.244, 13.935], [3.479, 2.428, 15.4], [1.05, 1.025, 15.401], [1.049, 3.831, 15.408], [-1.378, 2.425, 15.409], [0.24, 2.428, 16.848], [-2.188, 3.829, 16.847], [2.67, 3.831, 16.848], [0.24, 5.233, 16.848], [-1.378, 2.428, 18.311], [1.051, 1.025, 18.308], [1.05, 3.83, 18.31], [3.48, 2.428, 18.308], [0.24, 2.428, 19.772], [-2.188, 3.831, 19.771], [2.669, 3.831, 19.772], [0.24, 5.233, 19.771]]}, "structure_relaxed_in_r2scan": {"lattice_angstrom": [[4.858, 2.805, 0.0], [-4.858, 2.805, 0.0], [-1.348, 0.539, 35.394]], "species": ["W", "W", "W", "W", "C", "C", "C", "C", "W", "W", "W", "W", "O", "O", "O", "O", "Zn", "Zn", "Zn", "O", "O", "O", "Zn", "Zn", "Zn", "O", "O", "O", "Zn", "Zn", "Zn", "O", "O", "O", "Zn", "Zn", "Zn", "O", "O", "O", "Zn", "Zn", "Zn", "O", "O", "O", "Zn", "Zn", "Zn", "O", "O", "O", "Zn", "Zn", "Zn", "O", "O", "O", "Zn", "Zn", "O", "O", "O", "W", "W", "W", "W", "C", "C", "C", "C", "W", "W", "W", "W", "C", "C", "C", "C", "W", "W", "W", "W", "C", "C", "C", "C"], "cartesian_positions_angstrom": [[-2.445, 3.268, -14.249], [-0.017, 1.866, -14.248], [-0.017, 4.672, -14.249], [2.411, 3.267, -14.248], [1.6, 1.86, -12.784], [1.6, 4.67, -12.787], [-0.824, 3.271, -12.785], [4.024, 3.271, -12.784], [-2.439, 3.261, -11.398], [2.401, 3.265, -11.398], [-0.018, 1.866, -11.397], [-0.016, 4.681, -11.399], [1.599, 1.82, -10.101], [-0.786, 3.289, -10.101], [1.602, 4.67, -10.106], [3.993, 3.293, -10.101], [-1.604, 0.927, -8.115], [1.61, 0.957, -8.115], [-0.023, 3.726, -8.116], [-1.651, 2.792, -7.526], [0.019, -0.016, -7.527], [1.616, 2.834, -7.527], [-1.629, 2.801, -5.517], [0.003, -0.005, -5.517], [1.617, 2.812, -5.517], [1.616, 0.94, -4.926], [-1.617, 0.931, -4.926], [-0.008, 3.736, -4.926], [1.619, 0.935, -2.929], [-1.619, 0.935, -2.929], [0.0, 3.74, -2.929], [-1.619, 2.805, -2.296], [0.0, 0.0, -2.296], [1.619, 2.805, -2.296], [-1.619, 2.805, -0.316], [0.0, 0.0, -0.316], [1.619, 2.805, -0.316], [1.619, 0.935, 0.316], [-1.619, 0.935, 0.316], [0.0, 3.74, 0.316], [1.619, 0.935, 2.296], [-1.619, 0.935, 2.296], [0.0, 3.74, 2.296], [-1.619, 2.805, 2.929], [0.0, 0.0, 2.929], [1.619, 2.805, 2.929], [-1.616, 2.815, 4.896], [-0.013, 0.008, 4.916], [1.612, 2.829, 4.911], [1.626, 0.95, 5.512], [-1.63, 0.959, 5.541], [-0.013, 3.744, 5.549], [-3.292, 3.726, 7.468], [-1.568, 0.957, 7.526], [-0.036, 3.83, 7.537], [-0.002, 5.648, 8.092], [1.599, 2.857, 8.089], [-1.631, 2.819, 8.237], [1.781, 2.453, 9.909], [-1.964, 3.184, 10.067], [2.646, 3.88, 11.23], [0.192, 2.478, 11.242], [0.252, 5.189, 11.294], [1.09, 0.995, 12.509], [3.488, 2.381, 12.526], [1.053, 3.822, 12.574], [-1.367, 2.406, 12.612], [-2.173, 3.802, 13.94], [0.265, 2.395, 13.953], [2.682, 3.792, 13.953], [0.248, 5.218, 13.96], [3.493, 2.4, 15.406], [1.067, 1.001, 15.405], [1.065, 3.804, 15.416], [-1.365, 2.404, 15.415], [0.253, 2.401, 16.838], [-2.175, 3.807, 16.845], [2.685, 3.805, 16.839], [0.252, 5.212, 16.835], [-1.364, 2.404, 18.28], [1.064, 1.001, 18.278], [1.065, 3.806, 18.28], [3.494, 2.405, 18.279], [0.254, 2.404, 19.72], [-2.176, 3.806, 19.72], [2.681, 3.806, 19.72], [0.253, 5.208, 19.72]]}}], "notes_on_the_results": {"notes": ["in cells 1 and 2 the two interfaces together hold much more O than the semiconductor's formula gives, as the search could add and remove atoms; a real contact with less O to draw on could have another barrier", "at electron barriers under 0.37 eV the Fermi level is inside r²SCAN's own conduction band, whose electrons may hold the barrier up", "a negative interface energy may mean that the two crystals gain by reacting, or may come from where a free chemical potential was put in its range. The barrier is that of the arrangements found, and another search could give a different one", "the search could add or remove atoms at the chemical potentials given, as if from a reservoir, and the interface energy includes what that gained; had the two crystals been their only source, with pure elements left over, the same cells would give 1.95 J/m², or less if those elements reacted in turn"]}, "run_times": ["structure search with the learned potential PET-MAD, 8 runs (87 to 219 atoms): 633 to 1,212 s each on 16 vCPUs (AMD EPYC).", "r²SCAN relaxation in our DFT code, 2 runs (87 to 200 atoms): 359 to 697 s each on 16 vCPUs (Intel Xeon).", "r²SCAN single point in our DFT code (200 atoms): 2,145 s on 16 vCPUs (Intel Xeon).", "r²SCAN single point in our DFT code (87 atoms): 238 s on 16 vCPUs (Intel Xeon)."]}